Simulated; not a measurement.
{"material": "amorphous Hf₇₅Y₂₀Si₅ oxynitride with 35% N", "family": "amorphous high-κ oxides", "design": {"base": "Hf", "second": "Y", "second_percent": 20, "third": "Si", "third_percent": 5, "fourth": null, "fourth_percent": 0, "nitrogen": 35}, "nominal_atomic_percent": {"Hf": 28.66, "N": 21.63, "O": 40.16, "Si": 1.91, "Y": 7.64}, "method": "One cell of this glass, which learned potentials quenched from the melt and DFT then relaxed. One cell's values scatter about the glass's. Springs kept the hot anions from pairing. So fast a quench leaves more disorder than a real glass has, and the composition may really crystallise or unmix. VASP then calculated the cells in r²SCAN+rVV10 at one k-point, without spin. A cell counts as relaxed if no force is over 0.15 eV/Å. A learned potential proposes how the ions follow a strain or a field, and directions in which it slides are pinned. That can leave one cell's modulus a fifth too high. The moduli are Voigt's averages, an upper bound. Neighbours are counted within 1.32 times the cation's usual distance to its three nearest anions, and their means are over the cations. The mean bond length averages each kind of bond's median. The formation energy is from the elements' crystals and molecules, whose runs had their own cutoff and k-meshes, with no correction. The electrons' responses are plain r²SCAN's. The spectrum is of independent electrons on a finer mesh, with the empty bands raised by HSE06's shift. Tauc's line is fitted where α is 30,000 to 200,000 per cm, and no gap is given where it ends well below the cells' lowest transitions. The index is at 633 nm, from ε∞ in a finite field, with that spectrum's dispersion.", "check_against_measurements": {"summary": "Against measurements on dense films and bulk glasses of oxides and oxynitrides, this method's mean error, and its root-mean-square error in a change, were: density 1% low and 5% (45 cases); Young's modulus 18% low and 21% (29 cases); index 1% high and 3% (34 cases); dielectric constant κ 3% low and 37% (76 cases); Tauc gap 13% low and 23% (31 cases, and 1 with no value). Over amorphous materials of all sorts, they were 1% high and 2% for 50 bond lengths, and 1% high and 13% for 53 coordination numbers. No formation energy or thermal conductivity was compared.", "properties": {"density": {"bar": "met", "least_change_taken_as_resolved": "12%"}, "Young's modulus": {"bar": "missed, with an error in a change of 21% (23% among films), against a bar of 11% and 64% for predicting no change", "least_change_taken_as_resolved": "26%"}, "refractive index": {"bar": "missed, with an error in a change of 4.1% among films, against a bar of 3.5% and 19% for predicting no change", "least_change_taken_as_resolved": "7%"}, "dielectric constant κ": {"bar": "missed, with an error in a change of 37% (45% among films), against a bar of 15% and 90% for predicting no change", "least_change_taken_as_resolved": "57%"}, "Tauc gap": {"bar": "missed, with an error in a change of 23%, against a bar of 9% and 39% for predicting no change", "least_change_taken_as_resolved": "26%"}, "mean bond length": {"bar": "missed, with an error in a change of 2.7% among films, against a bar of 2% and 22% for predicting no change", "least_change_taken_as_resolved": "4%"}, "mean coordination number": {"bar": "missed, with an error in a change of 13% (15% among films), against a bar of 10% and 69% for predicting no change", "least_change_taken_as_resolved": "17%"}}}, "atoms_in_the_cell": {"Hf": 28, "N": 21, "O": 39, "Si": 2, "Y": 7}, "density_g_per_cm3": 8.439, "youngs_modulus_gpa": 123.207, "mean_coordination": 5.757, "mean_bond_length_angstrom": 2.135, "formation_energy_ev_per_atom": -2.956, "static_dielectric_constant": 20.791, "refractive_index": 2.274, "tauc_gap_ev": 3.446, "bulk_modulus_gpa": 120.501, "shear_modulus_gpa": 46.333, "electronic_dielectric_constant": 4.907, "hse06_gap_between_levels_at_gamma_ev": 3.348, "failures": [], "structure_from_the_learned_potential": {"cubic_cell_side_angstrom": 10.935, "positions_angstrom": {"Hf": [[5.109, 0.334, 2.098], [7.414, 1.922, 3.442], [5.079, 9.071, 10.061], [2.522, 9.514, 5.789], [6.294, 10.396, 7.415], [9.73, 1.42, 5.434], [1.839, 0.808, 3.844], [4.178, 6.023, 5.598], [5.584, 3.65, 0.709], [4.129, 1.2, 5.797], [1.257, 6.454, 6.816], [2.39, 2.444, 0.891], [1.23, 3.958, 3.782], [0.622, 5.316, 10.181], [8.244, 9.684, 2.227], [5.489, 9.146, 4.555], [8.777, 8.068, 10.453], [10.187, 2.608, 9.423], [0.461, 10.895, 0.236], [1.476, 8.676, 9.173], [9.602, 4.783, 5.619], [10.058, 10.638, 8.132], [7.846, 4.702, 9.445], [7.535, 0.659, 10.322], [4.462, 3.54, 3.47], [2.64, 9.273, 2.144], [4.934, 2.264, 8.987], [2.657, 6.007, 1.8]], "N": [[8.308, 4.985, 7.163], [4.285, 2.217, 1.863], [2.088, 0.511, 5.941], [1.748, 0.556, 1.774], [5.8, 4.12, 8.938], [1.521, 4.098, 1.763], [1.548, 9.045, 0.276], [8.48, 0.262, 4.178], [8.973, 8.6, 3.876], [1.205, 7.482, 2.337], [3.864, 10.422, 3.622], [4.503, 10.07, 6.248], [8.492, 3.0, 5.043], [7.291, 0.716, 1.733], [9.738, 4.303, 10.548], [2.863, 2.549, 4.414], [10.403, 1.704, 7.409], [10.069, 9.476, 1.208], [7.938, 6.717, 9.323], [7.164, 9.28, 5.857], [10.458, 6.858, 0.256]], "O": [[7.138, 4.937, 0.512], [5.292, 7.219, 10.717], [6.53, 3.584, 2.626], [8.148, 2.548, 9.19], [0.762, 3.91, 8.703], [6.171, 8.695, 8.416], [10.097, 8.848, 9.097], [2.97, 5.421, 7.216], [4.546, 5.064, 1.863], [3.46, 8.39, 9.05], [9.639, 0.662, 10.205], [1.388, 9.628, 4.005], [10.253, 5.09, 3.598], [4.231, 10.079, 0.777], [0.221, 2.098, 4.187], [8.063, 10.826, 8.354], [7.34, 9.583, 10.872], [2.483, 7.313, 5.385], [5.619, 1.632, 4.257], [0.69, 4.456, 5.868], [0.906, 6.707, 8.748], [5.409, 6.439, 7.094], [10.341, 6.717, 5.97], [1.003, 10.656, 9.11], [5.202, 4.296, 5.236], [0.856, 1.969, 10.597], [9.784, 10.18, 6.144], [3.824, 7.673, 2.106], [6.233, 9.284, 2.692], [5.518, 0.155, 9.291], [3.688, 3.101, 10.371], [5.908, 1.525, 7.043], [2.938, 5.154, 3.88], [1.257, 8.65, 7.094], [3.558, 2.249, 7.489], [8.036, 7.454, 1.479], [5.297, 7.208, 4.357], [2.551, 5.845, 10.734], [6.108, 2.0, 10.734]], "Si": [[0.267, 8.145, 1.063], [8.585, 9.721, 5.048]], "Y": [[7.457, 7.194, 7.27], [4.322, 5.97, 9.03], [5.913, 6.976, 1.848], [6.76, 3.546, 6.598], [0.009, 7.853, 4.158], [9.154, 5.437, 1.505], [1.52, 2.682, 7.018]]}}, "structure_relaxed_by_dft": {"cubic_cell_side_angstrom": 10.907, "positions_angstrom": {"Hf": [[5.131, 0.489, 1.962], [7.475, 1.932, 3.394], [5.113, 9.072, 10.022], [2.513, 9.518, 5.796], [6.273, 10.34, 7.333], [9.748, 1.409, 5.426], [1.806, 0.799, 3.809], [4.165, 5.954, 5.596], [5.704, 3.71, 0.643], [4.168, 1.209, 5.645], [1.261, 6.434, 6.881], [2.286, 2.424, 0.862], [1.242, 3.943, 3.784], [0.643, 5.282, 10.251], [8.269, 9.664, 2.251], [5.463, 9.133, 4.471], [8.763, 8.082, 10.429], [10.049, 2.62, 9.43], [0.403, 10.885, 0.225], [1.489, 8.697, 9.168], [9.631, 4.706, 5.713], [10.019, 10.629, 8.126], [7.817, 4.782, 9.477], [7.456, 0.665, 10.284], [4.487, 3.567, 3.371], [2.679, 9.28, 2.119], [4.807, 2.154, 8.985], [2.693, 6.006, 1.821]], "N": [[8.264, 4.905, 7.238], [4.22, 2.351, 1.719], [2.086, 0.562, 5.951], [1.748, 0.57, 1.736], [5.609, 4.092, 9.386], [1.43, 4.182, 1.729], [1.549, 9.046, 0.29], [8.507, 0.248, 4.146], [9.039, 8.55, 3.88], [1.236, 7.471, 2.333], [3.871, 10.491, 3.554], [4.496, 10.061, 6.167], [8.481, 2.979, 5.066], [7.363, 0.732, 1.671], [9.636, 4.355, 10.516], [2.862, 2.538, 4.262], [10.344, 1.739, 7.413], [10.041, 9.451, 1.173], [7.892, 6.77, 9.277], [7.148, 9.239, 5.778], [10.441, 6.845, 0.276]], "O": [[7.193, 5.067, 0.605], [5.284, 7.234, 10.721], [6.603, 3.581, 2.591], [7.967, 2.535, 9.294], [0.691, 3.92, 8.747], [6.086, 8.609, 8.31], [10.129, 8.842, 9.105], [2.969, 5.392, 7.229], [4.605, 5.066, 1.806], [3.463, 8.379, 9.029], [9.547, 0.627, 10.124], [1.426, 9.598, 4.009], [10.241, 5.125, 3.707], [4.252, 10.08, 0.744], [0.199, 2.1, 4.095], [8.024, 10.744, 8.31], [7.252, 9.542, 10.78], [2.454, 7.261, 5.408], [5.619, 1.613, 4.065], [0.75, 4.375, 5.916], [0.992, 6.7, 8.823], [5.477, 6.186, 7.091], [10.303, 6.649, 6.071], [1.01, 10.702, 9.108], [5.209, 4.255, 5.154], [0.543, 2.05, 10.779], [9.773, 10.156, 6.143], [3.863, 7.68, 2.159], [6.253, 9.279, 2.648], [5.475, 0.132, 9.185], [3.142, 2.402, 9.941], [5.977, 1.458, 6.906], [2.97, 5.149, 3.836], [1.251, 8.634, 7.099], [3.763, 2.449, 7.225], [8.065, 7.502, 1.487], [5.293, 7.18, 4.414], [2.634, 5.75, 10.723], [5.86, 1.82, 10.828]], "Si": [[0.291, 8.134, 1.073], [8.603, 9.682, 5.026]], "Y": [[7.438, 7.158, 7.196], [4.298, 6.045, 9.053], [5.954, 6.972, 1.834], [6.693, 3.525, 6.576], [0.074, 7.75, 4.207], [9.181, 5.458, 1.576], [1.621, 2.679, 7.202]]}}, "run_times": ["melt and quench on the learned potential PET-MAD-S 1.6 (with VASP's single points, to correct its pressure), 6 runs (97 to 102 atoms): 7,906 to 17,870 s each on 4 vCPUs (AMD EPYC).", "r²SCAN+rVV10 relaxation in VASP, 6 runs (97 to 102 atoms): 402 to 1,703 s each on 16 vCPUs (AMD EPYC, Intel Xeon).", "r²SCAN response to a field in VASP, 4 runs (97 to 102 atoms): 1,868 to 3,359 s each on 16 vCPUs (AMD EPYC, Intel Xeon).", "r²SCAN+rVV10 force constants in VASP, 4 runs (97 to 102 atoms): 589 to 887 s each on 16 vCPUs (AMD EPYC, Intel Xeon).", "r²SCAN+rVV10 elastic constants in VASP, 6 runs (97 to 102 atoms): 1,037 to 1,688 s each on 16 vCPUs (AMD EPYC).", "HSE06 levels in VASP, 4 runs (97 to 102 atoms): 201 to 364 s each on 16 vCPUs (AMD EPYC, Intel Xeon).", "r²SCAN optical spectrum in VASP, 4 runs (97 to 102 atoms): 549 to 842 s each on 16 vCPUs (AMD EPYC, Intel Xeon)."]}